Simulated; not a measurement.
{"formula": "VPt3", "space_group": "I4/mmm", "property": "relaxed structure and ground state", "method": {"name": "PBEsol", "program": "VASP 6.6.1", "in_general": "The crystal is relaxed with density functional theory in VASP, a plane-wave PAW code, using PBEsol, a GGA functional, with spin. DFT starts from a learned potential's guess (PET-MAD or PET-OMat) where that lies near the starting structure, and from the starting structure too where the guess goes far. A few collinear magnetic orders are tried wherever a moment survives, and the relaxation keeps the starting symmetry unless such an order lowers it. All this is at 0 K, for perfectly ordered crystals, without zero-point energy, spin–orbit coupling, a Hubbard U or long-range dispersion forces. VASP gives the energies, forces and stresses, and our own optimiser moves the atoms and the cell, with the stress corrected for the finite cutoff."}, "caution": "Some of these results are doubtful; see the notes after them.", "values": {"volume_Å3_per_atom": 14.4, "density_g_per_cm3": 18.34, "formation_energy_eV_per_atom": -0.474, "band_gap_eV": 0.0, "magnetic_order": "ferromagnetic", "net_spin_moment_μB_per_formula_unit": 0.45, "largest_atomic_spin_moment_μB": 0.48}, "structure": {"cell": {"a": 3.84, "c": 7.816}, "sites": [["V", "2a", 0, 0, 0], ["Pt", "2b", 0, 0, 0.5], ["Pt", "4d", 0, 0.5, 0.25]], "relaxed_in": "PBEsol", "starting_structure": "a measured one from the Crystallography Open Database", "before_relaxation": {"space_group": "I4/mmm", "cell": {"a": 3.861, "c": 7.824}, "sites": [["V", "2a", 0, 0, 0], ["Pt", "2b", 0, 0, 0.5], ["Pt", "4d", 0, 0.5, 0.25]]}}, "measured": ["Measured at an unlisted temperature: a = 3.861 Å and c = 7.824 Å (Dwight et al., Acta Crystallographica 14, 75, 1961; COD 2311011). The relaxed volume is 1.2% smaller."], "notes_on_the_results": {"notes": ["Relaxed VPt₃: space group I4/mmm, 4 atoms in the primitive cell, 14.40 Å³ per atom, 18.34 g/cm³", "Neighbours: V has 12 Pt (4 at 2.72 and 8 at 2.74 Å) [cuboctahedron]. Pt1 has 4 V at 2.72 Å and 8 Pt at 2.74 Å [cuboctahedron]. Pt2 has 8 Pt (4 at 2.72 and 4 at 2.74 Å) and 4 V at 2.74 Å [cuboctahedron]. The shortest V–V distance is 3.84 Å.", "Formation energy: −0.474 eV per atom, from bcc V (space group Im-3m) and fcc Pt (space group Fm-3m).", "Magnetism: undecided, since the lowest states are too close to rank with confidence. One has no moments, and the results here are for another, which is ferromagnetic, with a net moment of 0.45 μB per formula unit (μ₀M = 0.092 T). The moments within atomic spheres, whose radii are about 0.4 of each atom's shortest bond and so grow with it, are V 0.48 μB. DFT often gives a metal weak moments that the real one lacks, so these may not be real.", "This is the lowest state found from five collinear starts. On the structure relaxed from parallel spins, rougher runs with fewer k-points give the states these energies in meV per V, by the share of V–V pairs that are opposed: all at 3.84 Å and half at 4.75 Å, −3.7; none at 3.84 Å and all at 4.75 Å, −2.7; parallel, 0; no moments, +3.3. With each relaxed and with the full k-points, the lowest of them no longer lies lower.", "Band gap (PBEsol): none, so it is a metal. The density of states at the Fermi level, averaged over about 0.1 eV, is 0.97 per eV per atom. Its spin polarisation is 29%, in favour of the majority spin."]}, "run_times": {"this_calculation": ["The learned potential PET-OMat, first guess at the structure, which DFT may not use (4 atoms): 9 s on 4 vCPUs (Intel Xeon).", "VASP, PBEsol single point, 13 runs: from 15 s (4 atoms, 400 k-points, light settings) to 14 min (8 atoms, 1,000 k-points, spin-polarised) on 16 vCPUs, summing to 44 min.", "The learned potential PET-OMat, finite-difference Hessian to precondition DFT's relaxation, 6 runs (4 atoms): 7 to 10 s each on 4 vCPUs (Intel Xeon), summing to 49 s.", "VASP, PBEsol relaxation, 6 runs (4 atoms, spin-polarised, 3 steps): from 1.8 min (400 k-points) to 6.1 min (2,025 k-points) on 16 vCPUs, summing to 24 min.", "VASP, PBEsol single point with band energies, 2 runs (4 atoms, 2,000 k-points, bands at 199 k-points, spin-polarised): 1.7 to 1.9 min each on 16 vCPUs (Intel Xeon).", "Together these used 19 vCPU-hours."]}}